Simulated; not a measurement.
{"formula": "SrCa4Zn5", "space_group": "P4/mmm", "property": "orbital make-up of the electronic states", "method": {"name": "r²SCAN, with Löwdin's projections of the states", "program": "our DFT code", "known_error": "In our tests on 61 crystals, our DFT code and VASP agreed within 0.05 eV on a centre and 1 point on a share nine times in ten, but another choice of orbitals often changes a share by 10 to 60% of itself, and typically moves a centre by 0.1 eV, or by 0.3 for an early metal's d and 0.7 for a metal's p."}, "notes": ["Our DFT code projects the states on free atoms' orbitals, made orthogonal by Löwdin's method, and our own script averages over energy, so counts and shares are approximate.", "A shell's centre is the mean energy of the middle 80% of its filled states, over all its element's atoms, and its marks are the means around their 10% and 90% points. Its count includes its share of the bonds, so a formally empty shell has one too.", "In our tests against measurement (in arXiv:1505.05245 and arXiv:2007.11150), r²SCAN put the d states of Zn and Cd 1.6 to 3.2 eV too high.", "Energies are from the Fermi level, and states are counted down to −17 eV. A shell may have gaps between its marks, so its centre is a mean and needn't be a level. Weight in a distant band can pull a mark far out, and the centre too.", "Densities of states are of both spins, and are converged to about 5%, except beside narrow peaks and in dips. Those at the Fermi level are averaged over about 0.1 eV, so beside a steep edge they take in its tail.", "The empty d shells of Sr and Ca are projected on for the shares, and not for the counts.", "The d shells of Sr and Ca are wide enough to take in part of the neighbours' states, so their weight at the Fermi level can be too high."], "caution": "Some of these results are doubtful; see the notes after them.", "structure": {"cell": {"a": 3.712, "c": 18.372}, "sites": [["Sr", "1a", 0, 0, 0], ["Ca", "2g", 0, 0, 0.2068], ["Ca", "2g", 0, 0, 0.4019], ["Zn", "1d", 0.5, 0.5, 0.5], ["Zn", "2h", 0.5, 0.5, 0.1129], ["Zn", "2h", 0.5, 0.5, 0.3039]], "relaxed_in": "r²SCAN", "starting_structure": "a calculated one from the Alexandria database"}, "values": {"filled_shells": {"Zn 3d": {"electrons_per_atom": 10.0, "centre_eV": -7.17, "lower_mark_eV": -7.2, "upper_mark_eV": -7.1}}, "states_at_the_fermi_level_per_eV_per_atom": 0.61, "mean_states_per_eV_per_atom_in_ranges_from_the_fermi_level": {"−1.5 to 0 eV": 0.57, "−0.3 to 0 eV": 0.66, "0 to 0.3 eV": 0.61, "0 to 1.5 eV": 0.51}, "shares_at_the_fermi_level_percent": {"Ca 3d": 40, "Sr 4d": 13, "the rest": 47}, "states_at_the_fermi_level_per_eV_per_atom_of_its_element": {"Sr 4d": 0.79, "Ca 3d": 0.61, "Zn 3d": 0.005}}, "ground_state": {"method": "r²SCAN", "program": "our DFT code", "energy_above_hull_meV_per_atom": 35, "magnetic_order": "none"}, "notes_on_the_results": {"notes": ["Within 1.5 eV of the Fermi level the density of states, per eV and atom and averaged over about 0.1 eV, is highest (0.94) at −0.50 eV. It stays above half of that from −0.88 to +1.13 eV. Within 1.5 eV of the Fermi level it is lowest (0.25) at the lower end of that range.", "The rest of the states lies in shells that aren't named, such as most elements' outer s, or in no orbital, as between the atoms. At the Fermi level it is so large that the named shells are a poor description. Most metals' empty p shells aren't projected on, so their neighbours' counts and shares take in part of that weight."]}, "run_times": {"this_property": ["Our DFT code, r²SCAN single point with density of states, 2 runs (10 atoms, 300 k-points, 1,296-point k-mesh for the density of states): 19 to 21 s each on 16 vCPUs (AMD EPYC).", "Of these, the runs added for the analysis of the shells (methods run: r²SCAN) used 5.1 vCPU-minutes.", "Of these, the runs added for the analysis of the Fermi level (methods run: r²SCAN) used 5.6 vCPU-minutes.", "A calculation may also rest on runs that weren't added for it."]}}